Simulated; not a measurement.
{"step": "CH2CHC* → CHCHC* + H*", "face": "Co(0001)", "about": "Part of a network of reactions for the thermal atomic layer deposition of Co on itself. The slab was cut from the crystal at rev-vdW-DF2's lattice (a = 2.478, c = 4.003 Å), and is 6.0 Å thick, with its lowest 50% of atoms held. It's a magnet in rev-vdW-DF2, with up to 1.7 μB on an atom, and the learned potentials that proposed its structures take no spin. In rev-vdW-DF2's tests of this slab with Cl, CO and an adatom, a finer k-mesh than the energies' moved an energy of adsorption by up to 0.02 eV (1.2%), a wider cell (where the site was the same) by 0.01 eV (0.7%), and more held layers by 0.02 eV (0.9%), where the percentages are of those energies' mean size. r²SCAN+rVV10 makes the clean slab a stronger magnet than rev-vdW-DF2 does (1.80 μB an atom against 1.67), and can stand apart on it: counted from CH₄ and H₂, it puts a C atom 0.67 eV higher, against at most 0.13 on the pure metals without spin.", "method": "Plane-wave PAW DFT in our DFT code. rev-vdW-DF2 made the structures and vibrations, from starts that learned potentials proposed, and r²SCAN+rVV10, optB88-vdW and RPBE are single points on those structures. optB88-vdW is close kin to rev-vdW-DF2, so their agreement shows little, and RPBE has no dispersion, so it binds large fragments too weakly. A star marks what is adsorbed. Each fragment is alone in its cell on a clean face, where a film that grows is crowded and rough. Energies are electronic, with no zero-point energy unless they say so. The slab is Co64, with its lowest 32 atoms held, in a cell of 0.85 nm² by 22.5 Å, with a dipole correction. Its k-mesh is 2×2 shifted for structures and 3×3 shifted for energies, which are extrapolated from a Gaussian smearing of 0.2 eV. Each energy had a search for lower electronic states. rev-vdW-DF2's also tested for a magnet, and the other methods have spin only where it found one. Wavenumbers are with the slab held still, so by the reduced mass the stretch of a bond to one of its atoms is too low, by up to about half where that atom is much the lighter. Reactants and products are each at their lowest found, and apart, from runs that aren't among those timed here. Atoms count as bonded within 1.22 times the sum of their covalent radii plus 0.1 Å, and hollows of different stacking aren't told apart.", "search": "The learned potential PET-MAD began 18 scans and 40 guesses with the bonds half made, and refined the lowest, which it also tried at 24 other places. Another learned potential climbed from 32 copies of the lowest tops. DFT tried 2 of the lowest paths, and a lower one may exist. Moves between sites and conformers are taken to be faster than the step. One calculator jumped between all these structures, which is the likely cause of any warning on its trajectory's energy.", "known_errors": ["Against 15 barriers of small molecules on Ru, Rh, Ir and NiAl, derived from measurements (three are those of functionals that match molecular beams, one of them RPBE), the mean absolute error was 0.41 eV (46% of the mean size) in rev-vdW-DF2, 0.50 (55%) in r²SCAN+rVV10, 0.35 (39%) in optB88-vdW and 0.16 (18%) in RPBE. On average rev-vdW-DF2 put the 7 from the gas 0.56 eV (77%) too low, the 5 splittings on the surface 0.29 eV (31%) too low and the 3 recombinations 0.28 eV (22%) too high. In rev-vdW-DF2, 29 differences between them of over 0.2 eV (0.87 on average) were 58% off, and 86% had the right sign. So rev-vdW-DF2 missed our pass mark (0.2 eV and 25%, with differences under 50% off and 85% right in sign). RPBE met it. Trends between faces are barely tested. No measured case had a halogen, a precursor or a large ligand, or was on Mo or a silicide.", "A random 162 steps were searched again on PET-MAD alone, about three times as hard and from another seed. In rev-vdW-DF2 its top was over 0.1 eV lower (about 14% of a typical barrier) in 24, and that much higher in 11. Only 10 of the lower ones were converged saddles that lead to the products, and those were at most 0.5 eV lower.", "As a test of the program alone, VASP made r²SCAN+rVV10 single points on the same structures for 1099 steps of smaller fragments without spin. Its barriers differed from our DFT code's by a mean 0.004 eV (0.6% of their mean size), and by at most 0.03."], "outcome": "The top is a saddle that was converged on DFT's forces, with a negative curvature along its mode. DFT relaxations from its two sides gave the structures before and after it. Those could stop at 0.05 eV/Å, so either may be a shelf and no true minimum.", "top_above_the_reactants_eV": {"rev-vdW-DF2": 0.45, "r²SCAN+rVV10": 0.67, "optB88-vdW": 0.5, "RPBE": 0.56, "range": "0.22 eV, 40% of their mean size (0.22 eV without RPBE)"}, "reaction_energy_eV": {"rev-vdW-DF2": -0.05, "r²SCAN+rVV10": 0.1, "optB88-vdW": -0.01, "RPBE": 0.05, "range": "0.15 eV, of values near zero (0.15 eV without RPBE)", "signs": "differ"}, "rates": {"about": "By transition-state theory, at kT/h over the highest in free energy of the top and the two sides, with no tunnelling, diffusion or count of equivalent paths. Where two fragments meet, a constant is per site, and is to be multiplied by both coverages. The adsorbate's atoms vibrate harmonically on a rigid slab, with imaginary modes and those under 50 cm⁻¹ raised to that, which understates the entropy of what is loosely bound.", "°C": [200, 300, 400], "forward": {"rev-vdW-DF2_zero_point_change_to_the_top_eV": -0.14, "rev-vdW-DF2_prefactor_over_the_top_at_300_°C_per_s": "8.9e+12", "log10_rate_constant_per_s": {"rev-vdW-DF2": [9.5, 10.2, 10.7], "r²SCAN+rVV10": [7.3, 8.3, 9.1], "optB88-vdW": [9.0, 9.8, 10.3], "RPBE": [8.4, 9.3, 9.9], "range": [2.2, 1.9, 1.6], "range_without_RPBE": [2.2, 1.9, 1.6]}}, "backward": {"rev-vdW-DF2_zero_point_change_to_the_top_eV": -0.02, "rev-vdW-DF2_prefactor_over_the_top_at_300_°C_per_s": "1.2e+13", "log10_rate_constant_per_s": {"rev-vdW-DF2": [7.9, 8.9, 9.6], "r²SCAN+rVV10": [7.2, 8.3, 9.0], "optB88-vdW": [7.8, 8.7, 9.4], "RPBE": [7.7, 8.7, 9.4], "range": [0.7, 0.6, 0.6], "range_without_RPBE": [0.7, 0.6, 0.6]}}}, "in_rev-vdW-DF2": {"apart": {"CH2CHC*": "C to 3 Co; C to 1 Co; C to 2 Co", "CHCHC*": "C to 3 Co (×2); C to 1 Co", "H*": "H to 3 Co"}, "along_the_path": {"before": {"eV_against_the_top_on_the_structures_mesh": -0.44, "parting_C4–H6_Å": 1.13, "bonded": "C to 3 Co; C to 1 Co; C to 2 Co"}, "top": {"eV_against_the_top_on_the_structures_mesh": 0.0, "parting_C4–H6_Å": 1.66, "bonded": "C to 3 Co (×2); C to 1 Co; H to 1 Co"}, "after": {"eV_against_the_top_on_the_structures_mesh": -0.51, "parting_C4–H6_Å": 2.81, "bonded": "C to 3 Co (×2); C to 1 Co; H to 3 Co"}}, "at_the_top": {"bonds_to_the_slab_Å": {"C1–Co(s)": [1.84, 1.86, 1.94], "C2–Co(s)": [2.05], "C4–Co(s)": [1.92, 2.08, 2.28], "H6–Co(s)": [1.52]}, "own_bonds_Å": {"C1–C2": 1.42, "C2–H3": 1.1, "C2–C4": 1.44, "C4–H5": 1.11}, "bader_charge_e": -0.87, "bader_charges_e": {"C1": -0.52, "C2": -0.07, "H3": 0.06, "C4": -0.33, "H5": 0.05, "H6": -0.06}, "work_function_eV": {"clean": 5.21, "with_it": 4.71}, "d_band_centre_of_the_bonded_atoms_when_clean_eV": -1.39, "moment_of_the_cell_μB": {"clean": 106.89, "with_it": 103.68}, "largest_move_of_a_slab_atom_Å": 0.1, "wavenumbers_cm-1": "805i 200 269 299 411 445 473 493 620 777 874 1023 1125 1165 1295 1826 2889 3023", "structure_Å": "C1 0.00 0.00 1.18; C2 0.27 1.12 2.02; H3 -0.36 1.40 2.86; C4 1.33 1.98 1.55; H5 1.50 2.88 2.18; H6 2.79 1.20 1.55; Co(s) -1.31 -0.68 0.07; Co(s) 1.25 -0.72 0.00; Co(s) -0.06 1.58 0.05; Co(s) 1.21 3.66 0.02; Co(s) 2.48 1.50 0.09"}}, "run_times": ["a search for a fragment's poses with the learned potential PET-MAD (70 atoms): 321 s on 16 vCPUs (AMD EPYC).", "a search for a step's saddles with the learned potential PET-MAD (70 atoms): 301 s on 16 vCPUs (AMD EPYC).", "rev-vdW-DF2 search for a saddle and its ends in our DFT code, with the learned potential PET-MAD choosing the steps (70 atoms): 955 s on 16 vCPUs (Intel Xeon).", "rev-vdW-DF2 relaxation of a slab in our DFT code (64 atoms): 82 s on 16 vCPUs (Intel Xeon).", "rev-vdW-DF2 single point on a slab in our DFT code, with a search for lower electronic states, 3 runs (64 to 70 atoms): 138 to 294 s each on 16 vCPUs (AMD EPYC, Intel Xeon).", "r²SCAN+rVV10 single point on a slab in our DFT code, with a search for lower electronic states, 2 runs (64 to 70 atoms): 241 to 458 s each on 16 vCPUs (AMD EPYC, Intel Xeon).", "optB88-vdW single point on a slab in our DFT code, with a search for lower electronic states, 2 runs (64 to 70 atoms): 149 to 277 s each on 16 vCPUs (AMD EPYC, Intel Xeon).", "RPBE single point on a slab in our DFT code, with a search for lower electronic states, 2 runs (64 to 70 atoms): 124 s each on 16 vCPUs (AMD EPYC).", "searches for saddles and their ends with a learned potential, and not DFT (70 atoms): 14 s on one shared H100.", "rev-vdW-DF2 force constants of an adsorbate by finite differences in our DFT code (70 atoms): 1,555 s on 16 vCPUs (Intel Xeon)."]}